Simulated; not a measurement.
{"formula": "SrZn2WN4", "space_group": "I-42m", "property": "second-order optical susceptibility", "method": {"name": "r²SCAN perturbation theory to third order, for the electrons at low frequency with the ions held", "program": "The DFT code, with our own scripts for the figures over directions", "known_error": "In our tests on 17 crystals with gaps over 1.5 eV in r²SCAN, a main entry was typically 15% from the one measured with infrared light and at worst 3 times it, in NaNO₂, and small entries were far rougher."}, "notes": ["The response has local fields but no excitons, and keeps r²SCAN's own gap, which is about 2.4 eV on its k-mesh, though a mesh can miss the band edges.", "d is half of χ⁽²⁾, in Voigt's notation with x, y and z along a, b and c. Symmetry, and Kleinman's at low frequency, gives the entries that aren't listed, and all change sign in the inverted crystal.", "A powder's d is Kurtz and Perry's root mean square over orientations, which ignores phase matching. The largest d is a size, without its sign.", "The values leave out spin–orbit coupling.", "The remaining notes are on the crystal's structure and ground state.", "The gap in r²SCAN is typically 20 to 30% too narrow, by our tests."], "values": {"powder_d_pm_per_V": 19.3, "largest_d_with_pump_and_harmonic_polarised_alike_pm_per_V": 26.4, "light_polarised_for_that_d": "at θ = 55° from z and φ = 45° from x", "d_pm_per_V": {"d14": -22.9}, "refractive_indices_for_light_polarised": {"across c": 2.536, "along c": 2.587}, "miller_ratio_pm_per_V": 0.115}, "structure": {"cell": {"a": 5.345, "c": 7.589}, "sites": [["Sr", "2a", 0, 0, 0], ["Zn", "4d", 0, 0.5, 0.25], ["W", "2b", 0, 0, 0.5], ["N", "8i", 0.1998, 0.1998, 0.3548]], "relaxed_in": "r²SCAN", "starting_structure": "a calculated one from the Alexandria database"}, "ground_state": {"method": "r²SCAN", "program": "dft", "energy_above_hull_meV_per_atom": 65, "magnetic_order": "none"}, "notes_on_the_results": {"notes": ["Miller's ratio is the powder's d over the cube of the mean linear susceptibility. The run bounds its own numerical error at 0.01 pm/V in an entry of d."]}, "run_times": {"this_property": ["r²SCAN DFPT Raman tensors and χ⁽²⁾ with their ground state (8 atoms, 5×5×5 k-mesh, further k-points of its own for the field's response): 63 s on 16 vCPUs (Intel Xeon)."]}}